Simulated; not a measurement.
{"formula": "TiFe2Co", "space_group": "F-43m", "property": "plasma frequency and Fermi velocity", "method": {"name": "r²SCAN", "program": "The DFT code and BoltzTraP2 26.3.1", "known_error": "In our tests on 28 metals, its plasma frequencies missed the measured ones by 13% in the median and were mostly too high, most of all in the magnets Fe and FeSn, at 1.7 and 2.6 times the measured."}, "notes": ["BoltzTraP2 interpolated the bands from 145 irreducible k-points. The sums over the Fermi surface are at 300 K, without spin–orbit coupling. The plasma frequency is Drude's, unscreened. All electrons are taken to have one mean free path λ, which isn't calculated. Correlations that make electrons heavier are left out.", "These are the figures of the magnetic order that is given, and can change much with that order.", "The remaining notes are on the crystal's structure and ground state.", "r²SCAN puts the magnetic metals Cr, Fe and Co too low in energy beside many of their compounds, so one that has been made can seem unstable, most of all where that element is among its competing phases.", "r²SCAN can give a metal moments that are too large, or that the real one lacks, and can choose the wrong order."], "structure": {"cell": {"a": 5.812}, "sites": [["Ti", "4a", 0, 0, 0], ["Fe", "4b", 0.5, 0.5, 0.5], ["Fe", "4c", 0.25, 0.25, 0.25], ["Co", "4d", 0.75, 0.75, 0.75]], "relaxed_in": "r²SCAN", "starting_structure": "a calculated one from the Open Quantum Materials Database"}, "values": {"plasma_frequency_eV": 4.16, "rms_fermi_velocity_1e5_m_per_s": 4.36, "resistivity_times_mean_free_path_1e-16_ohm_m2": 14.1, "spin_polarisation_of_current_percent": 89}, "ground_state": {"method": "r²SCAN", "program": "dft", "energy_above_hull_meV_per_atom": 40, "magnetic_order": "ferrimagnetic"}, "notes_on_the_results": {"notes": ["The mean plasma frequency is 4.04 eV for the majority spin and 0.98 eV for the minority spin, which add in squares. In these sums the two spins have 0.28 and 0.15 states per eV and atom, with root-mean-square velocities of 5.22 and 1.76 × 10⁵ m/s. With one relaxation time, the current's spin polarisation is 89%, in favour of the majority spin."]}, "run_times": {"this_property": ["r²SCAN single point with band energies, 3 runs (4 atoms, 16×16×16 k-mesh, spin-polarised): from 18 s (bands at 56 k-points) to 37 s (bands at 320 k-points) on 4 vCPUs (AMD EPYC), summing to 74 s.", "BoltzTraP2, band interpolation and Boltzmann transport, 2 runs (4 atoms, 9 bands): 11 s (56 irreducible k-points) and 17 s (145 irreducible k-points) on 4 vCPUs (AMD EPYC).", "Together these used 6.8 vCPU-minutes."]}}